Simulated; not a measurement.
{"reaction": "HfCp2Me2 + HF → HfCpMe2F + CpH", "what": "Exchange of Cp in bis(cyclopentadienyl)dimethylhafnium with HF, in the gas", "ligands": {"Cp": "cyclopentadienyl", "Me": "methyl"}, "about": "Each species is calculated as one uncharged molecule in vacuum, in its lowest form found, whatever its form in a real solid, liquid or vapour. Molecules are chosen to fill series, and some have never been made.", "series": ["Exchange of Cp in MCp2Me2 with HF, in the gas", "Exchange of Cp in HfCp2Me2 with a co-reactant, in the gas"], "method": {"program": "The DFT code, in Gaussian basis sets, with all electrons and scalar relativity (X2C).", "structures": "Shapes, conformers and spins were searched with the learned potential OrbMol-v2. The lowest few of each spin were then relaxed in PBE0-D3(BJ), which also gave the harmonic vibrations. That used x2c-TZVPPall on C and H, and the energies' basis on other atoms.", "energies": "Single points on those structures, each with a search for lower electronic states, in x2c-TZVPPall (quadruple zeta from K on) with added diffuse functions, and with no counterpoise correction. Open shells are unrestricted, and so is a singlet where that lowers it. Each species has the spin that is lowest in ωB97M-V, which is the main method. ωB97M(2) is a double hybrid.", "CCSD(T)": "On restricted Hartree–Fock orbitals, in x2c-TZVPPall, plus MP2's change on going to x2c-QZVPPall with added diffuse functions. Hf to Hg instead have cc-pwCVTZ-PP and cc-pwCVQZ-PP, with core potentials. The valence is correlated, with any shells just under it, and the rest is frozen. It isn't extrapolated to a complete basis.", "thermal_terms": "An ideal gas at 1 bar, of rigid rotors with PBE0-D3(BJ)'s unscaled harmonic vibrations. The entropy of modes under about 100 cm⁻¹ is damped by Grimme's formula. Only one conformer counts, so entropies and free energies of floppy molecules are rough. All the methods share these terms, and the spin–orbit shift.", "charges_and_bond_orders": "Intrinsic charges and spin populations come from the DFT code's own form of intrinsic atomic orbitals, and bond orders are Wiberg–Mayer indices in similar orbitals.", "spin_orbit_coupling": "Its shift is that of self-consistent two-component PBE0, in a triple-zeta basis with spin–orbit core potentials on heavy atoms. A light degenerate radical has its first-order lowering instead, and a free F, Cl or Br atom has its hydride's shift plus that lowering (an atom's from the DFT code's built-in PBE atom)."}, "check_against_measurements": "This reaction counts as unchecked, as the check had too few cases like it. On 30 measured exchange enthalpies (nearly all the mean, per ligand, of replacing all of a centre's halides, methyls or hydrides with HF or water), ωB97M-V is off by a mean of 5 kJ/mol (11%), and passes the marks that were set beforehand.", "check_of_the_search": "Of 139 random reactions that were searched again, with 2.5 times the effort and other random starts, 0 of 263 species and 2 of 32 saddles came out over 4 kJ/mol lower. The largest fall in a barrier was 41 kJ/mol (13%). The reaction enthalpies moved by a mean of 0.1 kJ/mol (0.04%). That leaves out 1 whose repeat hadn't ended.", "products_less_reactants": {"enthalpy_at_298_K_kJ_per_mol": {"ωB97M-V": -24.3, "PBE0-D3(BJ)": -24.6, "r²SCAN-D4": -38.9, "ωB97M(2)": -9.5, "CCSD(T)": -24.8}, "agreement": "The 5 values agree on its sign. They span 29 kJ/mol, or 121% of ωB97M-V's.", "its_parts_kJ_per_mol": {"ωB97M-V electronic energy": -20.3, "spin–orbit shift": -0.3, "PBE0-D3(BJ) zero-point energy": -2.0, "heating to 298 K": -1.6}, "PBE0-D3(BJ)_entropy_at_298_K_J_per_mol_K": 62, "ωB97M-V_Gibbs_energy_at_1_bar_kJ_per_mol": {"298 K": -43, "500 K": -55, "700 K": -66}, "D3(BJ)_dispersion's_part_of_PBE0's_value_kJ_per_mol": 21.0}, "barrier": {"path": "One step, in the reactant's spin, in which one molecule of the co-reactant binds to the centre, and passes a hydrogen to the leaving ligand's donor atom. No other mechanism was searched, and one may be faster. Any complex of the two reactants isn't calculated here. Where a Lewis acid meets a base such as NH3 or H2O, the barrier from their complex can be higher by 100 kJ/mol or more.", "search": "It's the lowest found in 24 tries with the learned potential OrbMol-v2, refined in PBE0-D3(BJ). Only the potential's own saddle, which lies close by, was followed downhill to both sides.", "check_against_measurements": "This kind of step is unchecked, as the check had no such case. A check on 9 measured activation energies (of β-hydride elimination from alkyls of B, Al and Ga, and of the decay of SiH4, Si2H6 and GeH4) missed its marks, as only 5 gave a saddle in PBE0. With ωB97M-V added for such saddles, 9 of the same cases give one, and ωB97M-V is off by a mean of 10 kJ/mol (6.3%), and most on Si2H6, whose saddle lies under its products. Its changes between like molecules are 83% off, and too few are clear for a verdict.", "from_the_separate_reactants_to_the_saddle_without_tunnelling": {"enthalpy_at_298_K_kJ_per_mol": {"ωB97M-V": 62.7, "PBE0-D3(BJ)": 57.1, "r²SCAN-D4": 40.0, "ωB97M(2)": 75.0, "CCSD(T)": 71.7}, "agreement": "The 5 values agree on its sign. They span 35 kJ/mol, or 56% of ωB97M-V's.", "its_parts_kJ_per_mol": {"ωB97M-V electronic energy": 75.2, "spin–orbit shift": 0.0, "PBE0-D3(BJ) zero-point energy": -8.6, "heating to 298 K": -3.9}, "PBE0-D3(BJ)_entropy_at_298_K_J_per_mol_K": -131, "ωB97M-V_Gibbs_energy_at_1_bar_kJ_per_mol": {"298 K": 102, "500 K": 130, "700 K": 158}, "D3(BJ)_dispersion's_part_of_PBE0's_value_kJ_per_mol": -4.9}, "saddle_in_PBE0-D3(BJ)": {"imaginary_wavenumber_cm⁻¹": 610, "breaking": [{"bond": "F–H", "length_Å": 1.132, "order": 0.4}, {"bond": "Hf–C", "length_Å": 3.689, "order": 0.04}], "forming": [{"bond": "C–H", "length_Å": 1.439, "order": 0.31}, {"bond": "Hf–F", "length_Å": 2.147, "order": 0.38}], "moving_hydrogen's_intrinsic_charge_e": 0.4, "centre's_intrinsic_charge_e": 1.49, "atoms_Å": "Hf 0.000 0.000 0.000; C -0.311 2.287 -0.956; C 0.878 2.327 -0.204; C 0.543 2.136 1.153; C -0.856 1.982 1.241; C -1.383 2.069 -0.066; H -0.382 2.362 -2.030; H 1.875 2.439 -0.600; H 1.240 2.092 1.975; H -1.421 1.811 2.142; H -2.424 1.979 -0.338; C -1.013 -1.649 -3.141; C -1.882 -0.724 -2.500; C -2.025 -1.116 -1.169; C -1.307 -2.345 -0.987; C -0.722 -2.681 -2.193; H -0.823 -1.698 -4.204; H -2.309 0.159 -2.955; H -2.699 -0.669 -0.449; H -1.276 -2.929 -0.080; H -0.086 -3.535 -2.377; C -0.893 -0.964 1.818; H -0.495 -0.498 2.726; H -1.985 -0.924 1.897; H -0.607 -2.021 1.863; C 2.015 -0.609 0.679; H 2.833 -0.139 0.125; H 2.191 -0.449 1.746; H 2.080 -1.691 0.495; F 0.839 -0.360 -1.943; H 0.106 -0.931 -2.590"}}, "rates": {"method": "Transition-state theory for this one path, with no tunnelling or recrossing, for a free precursor molecule in 100 Pa of the co-reactant. It's capped where the step or its reverse would outrun the collisions of hard spheres 5 Å across. Where the two bind by over about 90 kJ/mol, most of the precursor can be held as their complex, and reacts more slowly than this. It's the forward rate alone, in the high-pressure limit, so a small molecule at a reactor's pressure can be far slower, and a surface far faster. The rates aren't checked against measurements, and an error of 10 kJ/mol changes one 8-fold at 300 °C. The methods share their entropies, whose error can be tenfold too, and isn't in the spread.", "200 °C": {"log10_of_the_rate_per_s": {"ωB97M-V": -3.9, "PBE0-D3(BJ)": -3.3, "r²SCAN-D4": -1.4, "ωB97M(2)": -5.3, "CCSD(T)": -4.9}, "spread_across_methods_in_powers_of_ten": 3.9, "in_ωB97M-V": {"set_by": "the saddle", "ΔH_kJ_per_mol": 63, "log10_of_the_prefactor_of_exp(−ΔH/RT)_per_s": 3.0}}, "300 °C": {"log10_of_the_rate_per_s": {"ωB97M-V": -2.7, "PBE0-D3(BJ)": -2.2, "r²SCAN-D4": -0.6, "ωB97M(2)": -3.8, "CCSD(T)": -3.5}, "spread_across_methods_in_powers_of_ten": 3.2, "in_ωB97M-V": {"set_by": "the saddle", "ΔH_kJ_per_mol": 63, "log10_of_the_prefactor_of_exp(−ΔH/RT)_per_s": 3.1}}, "400 °C": {"log10_of_the_rate_per_s": {"ωB97M-V": -1.8, "PBE0-D3(BJ)": -1.4, "r²SCAN-D4": 0.0, "ωB97M(2)": -2.7, "CCSD(T)": -2.5}, "spread_across_methods_in_powers_of_ten": 2.7, "in_ωB97M-V": {"set_by": "the saddle", "ΔH_kJ_per_mol": 63, "log10_of_the_prefactor_of_exp(−ΔH/RT)_per_s": 3.1}}}, "species": [{"species": "HfCp2Me2", "name": "bis(cyclopentadienyl)dimethylhafnium", "formula": "C12H16Hf", "spin": "singlet", "starts_relaxed": {"by the learned potential": 32, "by DFT, until clearly higher": 1}, "in_PBE0-D3(BJ)": {"bonds_to_the_centre": [{"ligand": "Cp", "count": 2, "binds": "by 5 of its 5 possible donor atoms", "distances_Å": {"Hf–C": [2.488, 2.497, 2.52, 2.522, 2.531]}, "sum_of_those_bonds'_orders": 1.21, "ligand's_intrinsic_charge_e": -0.27}, {"ligand": "Me", "count": 2, "distances_Å": {"Hf–C": 2.247}, "bond_order": 0.82, "relaxed_force_constant_N_per_m": 174, "ligand's_intrinsic_charge_e": -0.39}], "angles_degrees": {"C–Hf–C": [98], "C–Hf–Cp": [105], "Cp–Hf–Cp": [133]}, "centre's_charge_e": {"intrinsic": 1.31, "Bader": 2.19}, "dipole_moment_D": 1.89, "highest_filled_level_eV": -6.86, "orbital_gap_eV": 6.06, "zero_point_energy_kJ_per_mol": 627.8, "entropy_at_298_K_J_per_mol_K": 491, "strongest_harmonic_infrared_bands_[cm⁻¹,km/mol]": [[819, 164], [828, 183], [1044, 48], [1176, 47], [3097, 55]], "atoms_Å": "Hf 0.000 0.000 0.000; C -0.394 2.349 -0.750; C 0.907 2.344 -0.211; C 0.804 2.094 1.172; C -0.558 1.952 1.493; C -1.303 2.098 0.305; H -0.653 2.520 -1.783; H 1.824 2.482 -0.762; H 1.630 1.996 1.859; H -0.960 1.740 2.471; H -2.377 2.049 0.221; C 0.063 -1.572 -1.969; C -0.755 -0.478 -2.322; C -1.916 -0.526 -1.514; C -1.803 -1.637 -0.658; C -0.580 -2.280 -0.937; H 1.025 -1.807 -2.395; H -0.541 0.251 -3.087; H -2.742 0.167 -1.551; H -2.515 -1.934 0.096; H -0.190 -3.145 -0.424; C -0.343 -0.993 1.986; H 0.316 -0.561 2.747; H -1.367 -0.899 2.365; H -0.125 -2.064 1.929; C 2.192 -0.460 -0.184; H 2.648 -0.112 -1.117; H 2.755 0.000 0.634; H 2.360 -1.541 -0.134"}}, {"species": "HF", "name": "hydrogen fluoride", "formula": "HF", "smiles": "F", "spin": "singlet"}, {"species": "HfCpMe2F", "name": "(cyclopentadienyl)fluorodimethylhafnium", "formula": "C7H11FHf", "spin": "singlet", "starts_relaxed": {"by the learned potential": 24, "by DFT, until clearly higher": 1}, "in_PBE0-D3(BJ)": {"bonds_to_the_centre": [{"ligand": "Cp", "count": 1, "binds": "by 5 of its 5 possible donor atoms", "distances_Å": {"Hf–C": [2.479, 2.48, 2.519, 2.52, 2.547]}, "sum_of_those_bonds'_orders": 1.16, "ligand's_intrinsic_charge_e": -0.31}, {"ligand": "Me", "count": 2, "distances_Å": {"Hf–C": 2.21}, "bond_order": 0.85, "relaxed_force_constant_N_per_m": 193, "ligand's_intrinsic_charge_e": -0.39}, {"ligand": "F", "count": 1, "distances_Å": {"Hf–F": 1.905}, "bond_order": 0.86, "relaxed_force_constant_N_per_m": 387, "ligand's_intrinsic_charge_e": -0.48}], "angles_degrees": {"C–Hf–C": [102], "C–Hf–Cp": [111], "C–Hf–F": [105], "Cp–Hf–F": [120]}, "centre's_charge_e": {"intrinsic": 1.57, "Bader": 2.38}, "dipole_moment_D": 2.18, "highest_filled_level_eV": -7.32, "orbital_gap_eV": 6.52, "zero_point_energy_kJ_per_mol": 406.9, "entropy_at_298_K_J_per_mol_K": 453, "strongest_harmonic_infrared_bands_[cm⁻¹,km/mol]": [[494, 90], [634, 123], [828, 170], [1043, 31], [1180, 52]], "atoms_Å": "Hf 0.000 0.000 0.000; C -2.134 -0.199 1.326; C -2.455 0.344 0.062; C -1.871 1.626 -0.023; C -1.189 1.875 1.190; C -1.358 0.750 2.020; H -2.423 -1.171 1.692; H -3.031 -0.142 -0.712; H -1.922 2.289 -0.873; H -0.630 2.765 1.432; H -0.932 0.621 3.004; C 1.814 1.132 0.560; H 2.678 0.601 0.139; H 1.964 1.195 1.643; H 1.845 2.154 0.169; C 0.415 -2.007 0.828; H 0.532 -2.003 1.917; H -0.341 -2.760 0.586; H 1.364 -2.353 0.398; F 0.120 -0.211 -1.890"}}, {"species": "CpH", "name": "cyclopentadiene", "formula": "C5H6", "smiles": "C1=CCC=C1", "spin": "singlet"}], "run_times": ["search over shapes, conformers and spins, with the learned potential OrbMol-v2, 4 runs (2 to 29 atoms): 10 to 237 s each on 4 vCPUs (AMD EPYC, Intel Xeon).", "PBE0-D3(BJ) relaxations and vibrations, in the DFT code (29 atoms): 218 s on 16 vCPUs (AMD EPYC).", "single points in four functionals, with PBE0's charges and bond orders, in the DFT code, 2 runs (29 to 31 atoms): 126 to 138 s each on 16 vCPUs (AMD EPYC).", "PBE0-D3(BJ) relaxations and vibrations, in the DFT code, 2 runs (2 to 11 atoms): 4 to 23 s each on 4 vCPUs (AMD EPYC).", "single points in four functionals, with PBE0's charges and bond orders, in the DFT code, 2 runs (2 to 11 atoms): 9 to 40 s each on 4 vCPUs (AMD EPYC).", "PBE0-D3(BJ) relaxations and vibrations, in the DFT code (20 atoms): 269 s on 8 vCPUs (AMD EPYC).", "single points in four functionals, with PBE0's charges and bond orders, in the DFT code (20 atoms): 126 s on 8 vCPUs (AMD EPYC).", "PBE0 single points without and with spin–orbit coupling, in the DFT code, 2 runs (29 to 31 atoms): 17 to 22 s each on 16 vCPUs (AMD EPYC).", "CCSD(T) in a triple-zeta basis, and MP2 in a quadruple-zeta one, in the DFT code (29 atoms): 75 s on one H100.", "PBE0 single points without and with spin–orbit coupling, in the DFT code, 2 runs (2 to 11 atoms): 3 to 6 s each on 4 vCPUs (AMD EPYC).", "CCSD(T) in a triple-zeta basis, and MP2 in a quadruple-zeta one, in the DFT code (2 atoms): 3 s on 4 vCPUs (AMD EPYC).", "PBE0 single points without and with spin–orbit coupling, in the DFT code (20 atoms): 12 s on 8 vCPUs (AMD EPYC).", "CCSD(T) in a triple-zeta basis, and MP2 in a quadruple-zeta one, in the DFT code (20 atoms): 400 s on 32 vCPUs (AMD EPYC).", "CCSD(T) in a triple-zeta basis, and MP2 in a quadruple-zeta one, in the DFT code (11 atoms): 24 s on 8 vCPUs (AMD EPYC).", "search for the saddle point, with the learned potential OrbMol-v2 (31 atoms): 885 s on 4 vCPUs (AMD EPYC).", "PBE0-D3(BJ) saddle search and vibrations, in the DFT code (31 atoms): 218 s on 16 vCPUs (AMD EPYC).", "CCSD(T) in a triple-zeta basis, and MP2 in a quadruple-zeta one, in the DFT code (31 atoms): 102 s on one H200."]}